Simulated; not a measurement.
{"fragment": "SiF2CH3", "formula": "SiCH3F2", "face": "C54-TiSi₂(131)", "about": "Part of a network of reactions for the thermal atomic layer deposition of TiSi2 on itself. The slab was cut from the crystal at rev-vdW-DF2's lattice (a = 4.805, b = 8.267, c = 8.541 Å), and is 7.5 Å thick, with its lowest 50% of atoms held and Si and Ti outermost. In rev-vdW-DF2 its surface energy is 10% above that of the lowest face that was tried, (111), at chemical potentials midway between those of the film's equilibria with its two neighbouring solids. In rev-vdW-DF2's tests of this slab with Cl, CO and an adatom, a finer k-mesh than the energies' moved an energy of adsorption by up to 0.01 eV (0.8%), a wider cell (where the site was the same) by 0.008 eV (0.5%), and more held layers by 0.01 eV (0.7%), where the percentages are of those energies' mean size. By rev-vdW-DF2's static energies this ending would take up more Si even at the film's Si-poor limit, so a lone fragment here binds to a face that would probably be partly covered. The film is taken to be this form of the crystal, though it may grow in another, or be amorphous.", "method": "Plane-wave PAW DFT. rev-vdW-DF2 made the structures and vibrations, from starts that learned potentials proposed, and r²SCAN+rVV10, optB88-vdW and RPBE are single points on those structures. optB88-vdW is close kin to rev-vdW-DF2, so their agreement shows little, and RPBE has no dispersion, so it binds large fragments too weakly. A star marks what is adsorbed. Each fragment is alone in its cell on a clean face, where a film that grows is crowded and rough. Energies are electronic, with no zero-point energy unless they say so. The slab is Ti24Si48, with its lowest 36 atoms held, in a cell of 1.11 nm² by 25 Å, with a dipole correction. Its k-mesh is 2×2 shifted for structures and 3×3 shifted for energies, which are extrapolated from a Gaussian smearing of 0.2 eV. Each energy had a search for lower electronic states. rev-vdW-DF2's also tested for a magnet, and the other methods have spin only where it found one. Free molecules and solids were relaxed in rev-vdW-DF2 too, in cells and meshes of their own, and each method has one cutoff for them and the slab. Atoms count as bonded within 1.22 times the sum of their covalent radii plus 0.1 Å, and hollows of different stacking aren't told apart. Wavenumbers are with the slab held still, so by the reduced mass the stretch of a bond to one of its atoms is too low, by up to about half where that atom is much the lighter.", "search": "The learned potential PET-MAD relaxed 112 starts, which were made by docking it at random sites. It then tried 64 changes to the lowest. Another learned potential relaxed 144 more starts. DFT relaxed 5 of the proposed structures.", "known_errors": ["Against 9 binding energies of H, O and small molecules on Ru, Rh and Ir, derived from measurements, the mean absolute error was 0.33 eV (29% of the mean size) in rev-vdW-DF2, 0.49 (43%) in r²SCAN+rVV10, 0.33 (29%) in optB88-vdW and 0.29 (25%) in RPBE. In rev-vdW-DF2, all of them were too strong. RPBE's error is mostly that of NH₃ and two alkanes, which it binds too weakly or not at all. In rev-vdW-DF2, 7 differences between them of over 0.2 eV (0.61 on average) were 25% off, and 100% had the right sign. So rev-vdW-DF2 missed our pass mark (0.2 eV and 25%, with differences under 50% off and 85% right in sign). Trends between faces are barely tested. No measured case had a halogen, a precursor or a large ligand, or was on Mo or a compound.", "A random 75 early fragments were searched again, about three times as hard and from another seed. In rev-vdW-DF2 that found a state over 0.1 eV lower (3% of a mean formation energy) in 6 of them, by at most 0.8 eV. The larger ones among them had had about 50 to 65 starts on PET-MAD, where later ones have 112."], "first_starts_that_became_something_else_on_PET-MAD": {"SiFCH3* + F*": 7, "SiCH3* + 2 F*": 3}, "formation_energy_eV": {"reaction": "CH4(g) + SiH4(g) + 2 HF(g) → SiF2CH3* + 3.5 H2(g)", "rev-vdW-DF2": -3.69, "r²SCAN+rVV10": -3.96, "optB88-vdW": -3.77, "RPBE": -2.56, "range": "1.40 eV, 40% of their mean size (0.27 eV without RPBE)", "signs": "agree"}, "in_rev-vdW-DF2": {"bonded": "Si to 3 Si and 2 Ti; F to 1 Ti (×2)", "bonds_to_the_slab_Å": {"Si5–Si(s)": [2.49, 2.62, 2.65], "Si5–Ti(s)": [2.84, 2.94], "F6–Ti(s)": [2.08], "F7–Ti(s)": [2.15]}, "own_bonds_Å": {"C1–H2": 1.1, "C1–H3": 1.1, "C1–H4": 1.1, "C1–Si5": 1.88, "Si5–F6": 1.82, "Si5–F7": 1.78}, "bader_charge_e": -0.47, "bader_charges_e": {"C1": -0.69, "H2": 0.02, "H3": 0.03, "H4": 0.02, "Si5": 1.84, "F6": -0.84, "F7": -0.85}, "work_function_eV": {"clean": 4.38, "with_it": 4.49}, "d_band_centre_of_the_bonded_atoms_when_clean_eV": 0.95, "largest_move_of_a_slab_atom_Å": 0.16, "wavenumbers_cm-1": "85 106 116 136 165 194 214 227 298 370 446 483 668 773 782 1230 1395 1399 2939 3023 3034", "poses_and_their_eV_above_it_on_the_structures_mesh": [["Si to 3 Si and 2 Ti; F to 1 Ti (×2)", 0.0], ["Si to 2 Ti; F to 1 Ti", 0.15], ["C to 1 Ti; Si to 3 Si and 2 Ti; F to 1 Ti", 0.24], ["Si to 1 Si and 1 Ti; F to 1 Ti", 0.25]], "structure_Å": "C1 0.00 0.00 2.89; H2 -1.09 0.01 2.77; H3 0.25 -0.60 3.78; H4 0.34 1.03 3.05; Si5 0.81 -0.74 1.36; F6 0.47 -2.43 1.92; F7 2.49 -0.62 1.91; Si(s) 1.90 -1.90 -0.76; Si(s) -0.96 -0.68 -0.56; Si(s) 0.79 1.27 -0.11; Ti(s) -0.20 -3.04 0.04; Ti(s) 3.32 0.08 0.06"}, "run_times": ["a search for a fragment's poses with the learned potential PET-MAD (79 atoms): 487 s on 16 vCPUs (AMD EPYC).", "relaxations with a learned potential, and not DFT (79 atoms): 42 s on one shared H100.", "rev-vdW-DF2 relaxation of a slab, 6 runs (72 to 79 atoms): 31 to 197 s each on 16 vCPUs (AMD EPYC, Intel Xeon).", "rev-vdW-DF2 single point on a slab, with a search for lower electronic states, 3 runs (72 to 79 atoms): 14 to 344 s each on 16 vCPUs (AMD EPYC).", "r²SCAN+rVV10 single point on a slab, with a search for lower electronic states, 2 runs (72 to 79 atoms): 104 to 132 s each on 16 vCPUs (AMD EPYC).", "optB88-vdW single point on a slab, with a search for lower electronic states, 2 runs (72 to 79 atoms): 31 to 136 s each on 16 vCPUs (AMD EPYC, Intel Xeon).", "RPBE single point on a slab, with a search for lower electronic states, 2 runs (72 to 79 atoms): 40 to 57 s each on 16 vCPUs (Intel Xeon).", "rev-vdW-DF2 force constants of an adsorbate by finite differences in the DFT code, 2 runs (79 atoms): 428 to 514 s each on 16 vCPUs (Intel Xeon)."]}